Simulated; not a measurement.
{"formula": "Ag2AlBSe4", "space_group": "I-4", "property": "infrared spectrum", "method": {"name": "r²SCAN, from the harmonic vibrations at Γ and the Born charges", "program": "dft", "known_error": "In our tests of r²SCAN on 200 measured infrared and Raman lines of 41 crystals, half of the frequencies were within 1.6% and nine in ten within 7%, soft ones worst, but no intensity was compared with a measurement."}, "notes": ["By symmetry, the optical modes are 3A, seen in Raman spectra alone; and 6B + 6E, seen in both Raman and infrared spectra.", "Only a few kinds of bond are examined in naming a mode's motion, so it may also stretch others.", "The lines are at their harmonic, transverse frequencies. Stability away from Γ wasn't calculated. Intensities are areas, averaged over directions and for a mole of the formula as it's written. A relative one has the largest as 100, and is null where symmetry forbids the line. Brackets give the direction of the field that is absorbed. Only the main shares of the kinetic energy are given.", "The remaining notes are on the crystal's structure and ground state.", "r²SCAN puts Cu's and Ag's filled d levels too high, so such a compound's gap is typically 0.6 to 1.1 eV too narrow, and can close."], "values": {"infrared_active_lines": 12, "strongest_line_cm-1": 537, "its_intensity_km_per_mol": 852, "total_intensity_km_per_mol": 2262, "highest_polar_longitudinal_frequency_cm-1": 554, "lines": [{"frequency_cm-1": 25, "symmetry": "E (⊥ c)", "relative_intensity": 0, "raman_active": true, "kinetic_energy": "Ag 66%, Se 32%"}, {"frequency_cm-1": 56, "symmetry": "B (∥ c)", "relative_intensity": 0, "raman_active": true, "kinetic_energy": "Ag 92%"}, {"frequency_cm-1": 73, "symmetry": "B (∥ c)", "relative_intensity": 0, "raman_active": true, "kinetic_energy": "Ag 55%, Se 33%"}, {"frequency_cm-1": 103, "symmetry": "E (⊥ c)", "relative_intensity": 7, "raman_active": true, "kinetic_energy": "Ag 57%, Se 35%"}, {"frequency_cm-1": 146, "symmetry": "E (⊥ c)", "relative_intensity": 5, "raman_active": true, "kinetic_energy": "Se 69%, Ag 27%", "motion": "turns BSe₄ groups"}, {"frequency_cm-1": 161, "symmetry": "A", "relative_intensity": null, "raman_active": true, "kinetic_energy": "Se 100%", "motion": "bends BSe₄ groups"}, {"frequency_cm-1": 172, "symmetry": "B (∥ c)", "relative_intensity": 6, "raman_active": true, "kinetic_energy": "Se 84%", "motion": "bends BSe₄ groups"}, {"frequency_cm-1": 183, "symmetry": "A", "relative_intensity": null, "raman_active": true, "kinetic_energy": "Se 100%", "motion": "turns BSe₄ groups"}, {"frequency_cm-1": 187, "symmetry": "E (⊥ c)", "relative_intensity": 3, "raman_active": true, "kinetic_energy": "Se 81%", "motion": "bends BSe₄ groups"}, {"frequency_cm-1": 196, "symmetry": "B (∥ c)", "relative_intensity": 0, "raman_active": true, "kinetic_energy": "Se 91%", "motion": "bends BSe₄ groups"}, {"frequency_cm-1": 237, "symmetry": "A", "relative_intensity": null, "raman_active": true, "kinetic_energy": "Se 100%", "motion": "stretches B–Se symmetrically"}, {"frequency_cm-1": 338, "symmetry": "B (∥ c)", "relative_intensity": 46, "raman_active": true, "kinetic_energy": "Al 74%, Se 25%", "motion": "stretches Al–Se"}, {"frequency_cm-1": 348, "symmetry": "E (⊥ c)", "relative_intensity": 67, "raman_active": true, "kinetic_energy": "Al 78%, Se 21%", "motion": "stretches Al–Se"}, {"frequency_cm-1": 523, "symmetry": "B (∥ c)", "relative_intensity": 31, "raman_active": true, "kinetic_energy": "B 94%", "motion": "stretches B–Se antisymmetrically"}, {"frequency_cm-1": 537, "symmetry": "E (⊥ c)", "relative_intensity": 100, "raman_active": true, "kinetic_energy": "B 93%", "motion": "stretches B–Se antisymmetrically"}]}, "structure": {"cell": {"a": 5.87, "c": 10.145}, "sites": [["Ag", "2a", 0, 0, 0], ["Ag", "2c", 0, 0.5, 0.25], ["Al", "2b", 0, 0, 0.5], ["B", "2d", 0, 0.5, 0.75], ["Se", "8g", 0.191, 0.2773, 0.635]], "relaxed_in": "r²SCAN", "starting_structure": "a calculated one from the Alexandria database"}, "ground_state": {"method": "r²SCAN", "program": "dft", "energy_above_hull_meV_per_atom": 37, "magnetic_order": "none"}, "notes_on_the_results": {"notes": ["The Born charges, as means over directions and each element's atoms, are 1.15 for Ag, 2.60 for Al, 1.89 for B and −1.70 for Se. A line's dipole needn't follow from the mean Born charges, since their principal values run from 0.82 to 1.39 for Ag and from −2.47 to −1.10 for Se."]}, "run_times": {"this_property": ["r²SCAN DFPT Γ-point phonons, permittivity and Born charges with their ground state (8 atoms, 5×5×5 k-mesh, further k-points of its own for the field's response): 48 s on 16 vCPUs (AMD EPYC)."]}}